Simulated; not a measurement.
{"formula": "Ba2LaTe3", "space_group": "P-3m1", "property": "relaxed structure and formation energy", "method": {"name": "r²SCAN+rVV10", "program": "dft"}, "notes": ["A learned potential took the relaxation's first steps, and DFT finished it. No distortion of lower symmetry was looked for, except any that an order of spins or orbitals brings, so the crystal may be unstable against one.", "The values with spin–orbit coupling rest on a further run, with no atom moved. All the others leave it out.", "The hull is built from a list of measured and predicted phases of these elements, in the same method. Most of those were relaxed by a learned potential and then loosely by DFT, which in a few left the potential's cell as it was.", "The states at the Fermi level are averaged over about 0.1 eV.", "A label such as Te1 counts that element's sites, in the structure's order.", "The formation energy is relative to bcc Ba, double hcp La and trigonal Te.", "Our list of phases has no other structure of this formula, so none was compared."], "structure": {"cell": {"a": 4.772, "c": 11.961}, "sites": [["Ba", "2d", "1/3", "2/3", 0.3271], ["La", "1a", 0, 0, 0], ["Te", "1b", 0, 0, 0.5], ["Te", "2d", "1/3", "2/3", 0.8502]], "relaxed_in": "r²SCAN+rVV10", "before_relaxation": {"source": "a calculated one from the Open Quantum Materials Database", "space_group": "P-3m1", "cell": {"a": 4.807, "c": 12.049}, "sites": [["Ba", "2d", "1/3", "2/3", 0.3265], ["La", "1a", 0, 0, 0], ["Te", "1b", 0, 0, 0.5], ["Te", "2d", "1/3", "2/3", 0.8521]]}}, "values": {"formation_energy_eV_per_atom": -1.997, "energy_above_hull_meV_per_atom": 27, "cohesive_energy_eV_per_atom": 4.7, "band_gap_eV": 0.0, "states_at_fermi_level_per_eV_per_atom": 0.35, "unenhanced_sommerfeld_coefficient_mJ_per_K2_per_mol_of_atoms": 0.82, "density_g_per_cm3": 5.61, "volume_Å3_per_atom": 39.32, "magnetic_order": "none", "formation_energy_with_spin_orbit_eV_per_atom": -1.991, "band_gap_with_spin_orbit_eV": 0.0, "states_at_fermi_level_with_spin_orbit_per_eV_per_atom": 0.35, "dimensions_of_bonding": 3, "is_polar": false, "nearest_neighbours_Å": {"La–Te": 3.29, "Ba–Te": 3.45}, "neighbours": {"Ba": "6 Te (3 at 3.45 and 3 at 3.48 Å) [BaTe₆ octahedron, angles 87 to 93°]", "La": "6 Te at 3.29 Å [LaTe₆ octahedron, angles 87 to 93°]", "Te1": "6 Ba at 3.45 Å", "Te2": "3 La at 3.29 Å and 3 Ba at 3.48 Å"}, "lowest_mixture_of_other_formulas": [{"formula": "BaTe", "space_group": "Fm-3m", "share_of_atoms": 0.667, "formation_energy_eV_per_atom": -2.114, "structure_is_from": "the Materials Project"}, {"formula": "LaTe", "space_group": "Fm-3m", "share_of_atoms": 0.333, "formation_energy_eV_per_atom": -1.842, "structure_is_from": "the Materials Project"}], "energy_above_that_mixture_meV_per_atom": 27}, "notes_on_the_results": {"notes": ["Through its 6 Te, Ba shares edges with 9 Ba and 3 La, and corners with 3 Ba (Ba–Te–Ba 180°) and 3 La. Through its 6 Te, La shares edges with 6 Ba and 6 La, and corners with 6 Ba.", "The relaxed crystal is itself among the listed phases, one from OQMD.", "No lower state came from starting with parallel or opposed spins."], "on_the_method": {"known_error": "On compounds with a large volume per atom in our tests, it missed measured formation enthalpies by 0.06 eV per atom and volumes by 1.7% on average. Its competing phases and elements may have used any of our builds. Put on one zero, their energies agreed within 0.13 meV per atom in nine of ten, but about one magnetic run in fifty ended in another state."}}, "run_times": {"relaxation_and_ground_state": ["The learned potential PET-MAD, first guess at the structure, which DFT may not use (6 atoms): 13 s on 4 vCPUs (AMD EPYC).", "r²SCAN+rVV10 single point, 6 runs (6 atoms): from 7 s (144 k-points, light settings) to 11 s (144 k-points, spin-polarised, light settings) on 4 vCPUs (AMD EPYC), summing to 51 s.", "r²SCAN+rVV10 single point, 3 runs (12 atoms, spin-polarised, light settings): from 9 s (72 k-points) to 13 s (128 k-points) on 16 vCPUs (AMD EPYC), summing to 32 s.", "r²SCAN+rVV10 relaxation, 2 runs (6 atoms): 9 s (192 k-points, 5 steps) and 11 s (540 k-points, 4 steps) on 16 vCPUs (AMD EPYC).", "r²SCAN+rVV10 single point with band energies (6 atoms, 243 k-points, bands at 139 k-points): 9 s on 16 vCPUs (AMD EPYC).", "r²SCAN+rVV10 single point with density of states (6 atoms, 72 k-points, 576-point k-mesh for the density of states): 17 s on 4 vCPUs (AMD EPYC).", "r²SCAN+rVV10+SOC single point with density of states (6 atoms, 72 k-points, 576-point k-mesh for the density of states): 20 s on 16 vCPUs (AMD EPYC).", "Together these used 27 vCPU-minutes."]}}